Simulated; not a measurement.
{"formula": "Ni5AuAl6", "space_group": "Cmmm", "property": "Bader charges", "method": {"name": "r²SCAN, with Bader's analysis of the density", "program": "our DFT code", "known_error": "In our tests on over 100 crystals, our DFT code's and VASP's mean charges of an element differed by 0.01 e in the median, and by about 0.3 e at most, in perchlorates, where our DFT code's match a calculation with all the electrons."}, "notes": ["Sites are numbered by element in the order of the structure's list, and are given only where an element's atoms differ by 0.05 e or more.", "A Bader charge is not an oxidation state: in a salt it's usually smaller, and in an alloy it also counts how the atoms share the space.", "Our own script averages the atoms' charges, and gives any maximum of the density on a bond between two like atoms of a non-metal or metalloid to those atoms.", "Electrons between the atoms, as in an electride, count as an atom's unless the density has a maximum there.", "The values leave out spin–orbit coupling."], "structure": {"cell": {"a": 4.112, "b": 12.361, "c": 5.882}, "sites": [["Ni", "2a", 0, 0, 0], ["Ni", "4i", 0, 0.3366, 0], ["Ni", "4j", 0, 0.332, 0.5], ["Au", "2d", 0, 0, 0.5], ["Al", "4l", 0, 0.5, 0.2325], ["Al", "8n", 0, 0.1733, 0.2414]], "relaxed_in": "r²SCAN", "starting_structure": "a calculated one from the Alexandria database"}, "values": {"mean_charges_e": {"Ni": -1.71, "Au": -2.46, "Al": 1.83}, "charges_of_unlike_sites_e": {"Ni1": -1.54, "Ni2": -2.06, "Ni3": -1.44, "Al1": 1.89, "Al2": 1.8}, "mean_basin_volumes_Å3": {"Ni": 17.6, "Au": 24.8, "Al": 6.1}}, "ground_state": {"method": "r²SCAN", "program": "our DFT code", "energy_above_hull_meV_per_atom": 47, "magnetic_order": "none"}, "notes_on_the_results": {"notes": ["The remaining notes are on the crystal's structure and ground state.", "The crystal's relaxation began in space group P2/m with 12 atoms in the primitive cell, and ended within 0.03 Å of the higher symmetry of space group Cmmm."]}, "run_times": {"this_property": ["Our DFT code, r²SCAN single point with Bader charges (12 atoms, 576 k-points): 64 s on 4 vCPUs (AMD EPYC)."]}}